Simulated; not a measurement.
{"material": "amorphous C₈₈H₁₂ at 2.746 g/cm³", "family": "covalent amorphous films", "design": {"base": "C", "second": "H", "second_percent": 12, "third": null, "third_percent": 0, "fourth": null, "fourth_percent": 0, "packing": 85}, "nominal_atomic_percent": {"C": 88.0, "H": 12.0}, "method": "One cell of this glass, which learned potentials quenched from the melt and DFT then relaxed. One cell's values scatter about the glass's. Springs hindered gas molecules from forming while it was hot, and where there is Si they also hinder any O from bonding to C or H. The density is an input. So fast a quench leaves far more dangling bonds than a real film has, and the composition may really crystallise or unmix. VASP then calculated the cells in r²SCAN+rVV10 at one k-point, without spin. A cell counts as relaxed if no force is over 0.15 eV/Å. A learned potential proposes how the ions follow a strain or a field, and directions in which it slides are pinned. That can leave one cell's modulus a fifth too high. The moduli are Voigt's averages, an upper bound. Neighbours are counted within 0.4 Å of the sum of their covalent radii but not across four-membered rings, and their means are over the atoms other than hydrogen. The mean bond length averages each kind of bond's median, and leaves out bonds to hydrogen. The formation energy is from the elements' crystals and molecules, whose runs had their own cutoff and k-meshes, with no correction. The electrons' responses are plain r²SCAN's. The spectrum is of independent electrons on a finer mesh, with the empty bands raised by HSE06's shift. The index is at 633 nm, from ε∞ in a finite field, with that spectrum's dispersion. A defect's absorption can pull a cell's index below √ε∞.", "check_against_measurements": {"summary": "Against measurements on deposited films, at their measured densities, this method's mean error, and its root-mean-square error in a change, were: Young's modulus 15% high and 31% (9 cases, and 4 with no value); index 31% high and 76% (10 cases, and 7 with no value); dielectric constant κ 4% low and 23% (13 cases, and 1 with no value). Over amorphous materials of all sorts, they were 1% high and 2% for 50 bond lengths, and 1% high and 13% for 53 coordination numbers. The index did no better than predicting no change. No formation energy or thermal conductivity was compared.", "properties": {"Young's modulus": {"bar": "missed, with an error in a change of 31%, against a bar of 22% and 143% for predicting no change", "least_change_taken_as_resolved": "37%"}, "dielectric constant κ": {"bar": "missed, with an error in a change of 23%, against a bar of 15% and 40% for predicting no change", "least_change_taken_as_resolved": "27%"}, "mean bond length": {"bar": "missed, with an error in a change of 2.7% among films, against a bar of 2% and 22% for predicting no change", "least_change_taken_as_resolved": "4%"}, "mean coordination number": {"bar": "missed, with an error in a change of 13% (15% among films), against a bar of 10% and 69% for predicting no change", "least_change_taken_as_resolved": "17%"}}, "failed": {"refractive index": "an error in a change of 76%, against a bar of 3.5% and 18% for predicting no change"}}, "atoms_in_the_cell": {"C": 98, "H": 14}, "density_g_per_cm3": 2.746, "youngs_modulus_gpa": 542.336, "mean_coordination": 3.531, "mean_bond_length_angstrom": 1.509, "formation_energy_ev_per_atom": 0.422, "pressure_gpa": 6.436, "bulk_modulus_gpa": 290.027, "shear_modulus_gpa": 228.19, "hse06_gap_between_levels_at_gamma_ev": 0.636, "failures": ["It gave no response to a field. Its ε∞ was very uneven or far too large, as a level in the gap can make it, and is left out."], "structure_from_the_learned_potential": {"cubic_cell_side_angstrom": 8.964, "positions_angstrom": {"C": [[4.443, 1.361, 7.335], [1.078, 6.981, 7.337], [6.473, 7.572, 8.477], [1.801, 1.957, 2.67], [7.767, 8.051, 1.585], [6.141, 7.52, 5.599], [6.607, 7.861, 0.954], [3.772, 7.618, 5.4], [5.013, 1.447, 4.929], [4.875, 6.117, 7.299], [0.288, 8.139, 7.398], [1.254, 3.463, 5.211], [5.419, 1.502, 6.37], [0.933, 3.35, 7.705], [6.185, 5.315, 7.545], [6.504, 1.687, 1.518], [1.09, 5.807, 1.934], [6.795, 3.212, 1.625], [0.139, 8.726, 6.095], [1.726, 3.454, 2.671], [5.978, 3.937, 2.597], [8.65, 7.823, 5.156], [6.96, 6.495, 3.149], [6.01, 2.044, 3.99], [2.419, 1.352, 0.303], [4.91, 4.802, 2.32], [3.197, 7.633, 4.183], [4.854, 6.625, 5.814], [6.027, 3.568, 3.932], [6.639, 4.439, 6.301], [6.798, 1.502, 6.735], [7.172, 1.471, 8.106], [8.342, 1.794, 3.347], [1.217, 1.864, 5.125], [5.536, 6.765, 2.833], [3.104, 6.328, 3.412], [1.216, 4.23, 1.671], [3.81, 0.933, 0.782], [7.779, 1.591, 5.731], [3.602, 1.909, 4.528], [6.223, 4.766, 4.892], [3.516, 8.45, 0.984], [0.703, 1.801, 7.534], [8.629, 1.304, 8.536], [0.68, 5.99, 3.467], [1.363, 1.328, 1.356], [6.909, 3.862, 0.349], [4.861, 5.409, 4.89], [5.53, 1.515, 2.578], [2.168, 3.99, 4.001], [8.625, 3.97, 7.487], [8.956, 8.774, 8.566], [1.122, 8.804, 1.768], [0.105, 8.057, 0.89], [8.261, 4.293, 8.881], [8.631, 5.155, 4.215], [2.491, 6.561, 2.037], [0.127, 7.689, 3.758], [3.382, 6.077, 0.947], [0.778, 1.396, 3.678], [4.213, 4.905, 1.171], [2.635, 1.549, 5.586], [2.57, 8.708, 3.371], [1.881, 3.824, 6.613], [4.528, 5.786, 3.418], [4.421, 4.222, 8.839], [2.078, 1.372, 7.946], [8.207, 5.793, 0.025], [3.046, 4.478, 6.631], [0.438, 6.507, 0.673], [8.926, 4.198, 5.131], [2.469, 8.102, 1.896], [3.039, 1.373, 6.904], [5.434, 7.397, 1.63], [2.697, 5.837, 8.661], [4.006, 4.242, 5.487], [2.025, 5.528, 4.105], [5.873, 4.321, 8.606], [0.076, 2.063, 0.872], [7.306, 5.781, 4.41], [4.837, 1.238, 8.701], [7.516, 6.851, 5.505], [4.236, 1.307, 2.222], [7.424, 1.717, 4.359], [0.248, 1.307, 6.107], [4.328, 7.295, 0.635], [6.171, 1.381, 0.11], [7.759, 7.784, 3.013], [4.986, 7.333, 8.214], [3.122, 1.241, 3.209], [3.675, 5.163, 7.781], [1.458, 6.374, 8.493], [0.521, 3.543, 0.479], [8.067, 4.155, 6.306], [7.152, 6.262, 8.283], [3.491, 3.413, 4.415], [1.018, 8.833, 3.313], [7.918, 2.119, 1.954]], "H": [[5.975, 7.997, 4.644], [4.72, 3.616, 6.011], [7.316, 5.855, 2.325], [6.129, 8.322, 6.312], [1.642, 6.838, 6.435], [5.008, 0.388, 4.671], [3.675, 8.481, 6.026], [6.199, 3.481, 6.553], [7.8, 6.407, 6.45], [7.2, 8.582, 3.503], [4.535, 8.166, 7.696], [6.872, 8.345, 7.844], [3.996, 3.222, 8.812], [2.004, 5.774, 5.153]]}}, "structure_relaxed_by_dft": {"cubic_cell_side_angstrom": 8.964, "positions_angstrom": {"C": [[4.452, 1.361, 7.336], [1.074, 7.021, 7.31], [6.477, 7.561, 8.465], [1.813, 1.964, 2.677], [7.763, 8.037, 1.586], [6.129, 7.516, 5.591], [6.605, 7.857, 0.947], [3.778, 7.619, 5.409], [5.016, 1.427, 4.933], [4.872, 6.11, 7.301], [0.266, 8.165, 7.398], [1.266, 3.471, 5.214], [5.427, 1.491, 6.373], [0.936, 3.357, 7.71], [6.182, 5.296, 7.546], [6.53, 1.668, 1.521], [1.093, 5.812, 1.928], [6.801, 3.206, 1.634], [0.107, 8.731, 6.1], [1.731, 3.464, 2.677], [6.0, 3.939, 2.588], [8.675, 7.767, 5.177], [6.952, 6.491, 3.152], [6.009, 2.022, 3.982], [2.427, 1.328, 0.311], [4.917, 4.799, 2.315], [3.201, 7.641, 4.194], [4.85, 6.622, 5.82], [5.961, 3.543, 3.923], [6.631, 4.407, 6.298], [6.811, 1.482, 6.737], [7.195, 1.469, 8.106], [8.356, 1.817, 3.352], [1.226, 1.875, 5.125], [5.521, 6.768, 2.831], [3.102, 6.336, 3.418], [1.229, 4.24, 1.67], [3.825, 0.944, 0.788], [7.789, 1.578, 5.731], [3.609, 1.897, 4.532], [6.213, 4.756, 4.889], [3.513, 8.457, 0.972], [0.712, 1.8, 7.533], [8.651, 1.324, 8.542], [0.675, 6.001, 3.463], [1.368, 1.329, 1.366], [6.896, 3.86, 0.359], [4.854, 5.413, 4.9], [5.545, 1.502, 2.573], [2.168, 3.996, 4.007], [8.615, 3.958, 7.482], [8.938, 8.799, 8.587], [1.114, 8.811, 1.777], [0.098, 8.065, 0.904], [8.257, 4.289, 8.88], [8.622, 5.148, 4.202], [2.489, 6.573, 2.041], [0.126, 7.666, 3.765], [3.374, 6.08, 0.956], [0.793, 1.407, 3.69], [4.189, 4.898, 1.186], [2.641, 1.546, 5.582], [2.574, 8.717, 3.371], [1.873, 3.84, 6.616], [4.526, 5.799, 3.419], [4.403, 4.224, 8.843], [2.095, 1.37, 7.948], [8.222, 5.795, 8.961], [3.037, 4.493, 6.631], [0.439, 6.517, 0.667], [8.927, 4.2, 5.122], [2.466, 8.114, 1.912], [3.045, 1.383, 6.905], [5.42, 7.417, 1.63], [2.695, 5.865, 8.652], [3.997, 4.257, 5.506], [2.021, 5.539, 4.106], [5.865, 4.296, 8.604], [0.095, 2.072, 0.872], [7.294, 5.768, 4.413], [4.85, 1.242, 8.707], [7.496, 6.832, 5.512], [4.245, 1.328, 2.22], [7.434, 1.72, 4.356], [0.26, 1.309, 6.106], [4.324, 7.301, 0.626], [6.188, 1.364, 0.116], [7.749, 7.77, 3.025], [4.988, 7.329, 8.208], [3.135, 1.254, 3.207], [3.677, 5.179, 7.775], [1.456, 6.386, 8.484], [0.544, 3.546, 0.47], [8.058, 4.123, 6.289], [7.157, 6.255, 8.253], [3.522, 3.419, 4.414], [1.016, 8.844, 3.328], [7.934, 2.109, 1.951]], "H": [[5.964, 7.978, 4.626], [4.7, 3.644, 6.065], [7.281, 5.826, 2.332], [6.114, 8.329, 6.297], [1.697, 6.936, 6.436], [5.01, 0.368, 4.687], [3.721, 8.495, 6.026], [6.183, 3.451, 6.542], [7.753, 6.362, 6.453], [7.2, 8.585, 3.507], [4.555, 8.162, 7.676], [6.88, 8.332, 7.831], [3.951, 3.234, 8.798], [1.985, 5.781, 5.158]]}}, "run_times": ["melt and quenches on learned NEPs in LAMMPS, and an anneal on PET-MAD-S 1.6, 6 runs (105 to 112 atoms): 5,535 to 7,261 s each on 4 vCPUs (AMD EPYC).", "r²SCAN+rVV10 relaxation in VASP, 5 runs (105 to 112 atoms): 192 to 833 s each on 16 vCPUs (AMD EPYC, Intel Xeon).", "r²SCAN response to a field in VASP (112 atoms): 1,825 s on 16 vCPUs (AMD EPYC).", "r²SCAN+rVV10 force constants in VASP (112 atoms): 776 s on 16 vCPUs (AMD EPYC).", "r²SCAN+rVV10 elastic constants in VASP, 5 runs (105 to 112 atoms): 635 to 820 s each on 16 vCPUs (AMD EPYC).", "HSE06 levels in VASP, 3 runs (106 to 112 atoms): 72 to 97 s each on 16 vCPUs (AMD EPYC).", "r²SCAN optical spectrum in VASP, 3 runs (106 to 112 atoms): 215 to 495 s each on 16 vCPUs (AMD EPYC).", "r²SCAN response to a field in VASP, with no result, 2 runs: 40 to 55 s each on 16 vCPUs (AMD EPYC, Intel Xeon)."]}